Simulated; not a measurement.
{"formula": "Zn2GeTe4", "space_group": "I-42m", "property": "infrared spectrum", "method": {"name": "r²SCAN+rVV10, from the harmonic vibrations at Γ and the Born charges, with the response to a field in r²SCAN", "program": "dft", "known_error": "In our tests of r²SCAN on 200 measured infrared and Raman lines of 41 crystals, half of the frequencies were within 1.6% and nine in ten within 7%, soft ones worst, but no intensity was compared with a measurement."}, "notes": ["By symmetry, the optical modes are 2A1 + 2B1, seen in Raman spectra alone; 3B2 + 5E, seen in both Raman and infrared spectra; and A2, seen in neither.", "Only a few kinds of bond are examined in naming a mode's motion, so it may also stretch others.", "The lines are at their harmonic, transverse frequencies. Stability away from Γ wasn't calculated. Intensities are areas, averaged over directions and for a mole of the formula as it's written. A relative one has the largest as 100, and is null where symmetry forbids the line. Brackets give the direction of the field that is absorbed. Only the main shares of the kinetic energy are given.", "The values leave out spin–orbit coupling.", "The remaining notes are on the crystal's structure and ground state.", "Without spin–orbit coupling, a narrow gap in r²SCAN+rVV10 of a compound of Sb, Te, Hg or Tl can be too wide as well as too narrow.", "With spin–orbit coupling a gap in r²SCAN+rVV10 is usually too narrow, so it needn't be nearer the real one than the gap without."], "values": {"infrared_active_lines": 8, "strongest_line_cm-1": 179, "its_intensity_km_per_mol": 352, "total_intensity_km_per_mol": 851, "highest_polar_longitudinal_frequency_cm-1": 233, "lines": [{"frequency_cm-1": 58, "symmetry": "E (⊥ c)", "relative_intensity": 3, "raman_active": true, "kinetic_energy": "Te 73%, Zn 23%"}, {"frequency_cm-1": 74, "symmetry": "B1", "relative_intensity": null, "raman_active": true, "kinetic_energy": "Zn 54%, Te 46%"}, {"frequency_cm-1": 74, "symmetry": "E (⊥ c)", "relative_intensity": 0, "raman_active": true, "kinetic_energy": "Te 63%, Zn 25%"}, {"frequency_cm-1": 101, "symmetry": "B2 (∥ c)", "relative_intensity": 3, "raman_active": true, "kinetic_energy": "Te 82%, Ge 18%"}, {"frequency_cm-1": 105, "symmetry": "A1", "relative_intensity": null, "raman_active": true, "kinetic_energy": "Te 100%"}, {"frequency_cm-1": 130, "symmetry": "A2", "relative_intensity": null, "raman_active": false, "kinetic_energy": "Te 100%"}, {"frequency_cm-1": 142, "symmetry": "A1", "relative_intensity": null, "raman_active": true, "kinetic_energy": "Te 100%"}, {"frequency_cm-1": 169, "symmetry": "E (⊥ c)", "relative_intensity": 0, "raman_active": true, "kinetic_energy": "Zn 73%, Te 27%", "motion": "stretches Zn–Te"}, {"frequency_cm-1": 179, "symmetry": "E (⊥ c)", "relative_intensity": 100, "raman_active": true, "kinetic_energy": "Zn 60%, Te 40%", "motion": "stretches Zn–Te"}, {"frequency_cm-1": 181, "symmetry": "B2 (∥ c)", "relative_intensity": 53, "raman_active": true, "kinetic_energy": "Zn 76%, Te 23%", "motion": "stretches Zn–Te"}, {"frequency_cm-1": 188, "symmetry": "B1", "relative_intensity": null, "raman_active": true, "kinetic_energy": "Te 54%, Zn 46%", "motion": "stretches Zn–Te"}, {"frequency_cm-1": 206, "symmetry": "B2 (∥ c)", "relative_intensity": 22, "raman_active": true, "kinetic_energy": "Ge 72%, Te 23%", "motion": "stretches Ge–Te"}, {"frequency_cm-1": 226, "symmetry": "E (⊥ c)", "relative_intensity": 59, "raman_active": true, "kinetic_energy": "Ge 74%, Te 25%", "motion": "stretches Ge–Te"}]}, "structure": {"cell": {"a": 6.056, "c": 11.534}, "sites": [["Zn", "4d", 0, 0.5, 0.25], ["Ge", "2a", 0, 0, 0], ["Te", "8i", 0.2398, 0.2398, 0.3828]], "relaxed_in": "r²SCAN+rVV10", "starting_structure": "a calculated one, made by putting other elements into a structure from the Materials Project or the Crystallography Open Database and relaxing it with the learned potential PET-OMat"}, "ground_state": {"method": "r²SCAN+rVV10", "program": "dft", "energy_above_hull_meV_per_atom": 17, "magnetic_order": "none"}, "notes_on_the_results": {"notes": ["The Born charges, as means over directions and each element's atoms, are 1.95 for Zn, 2.47 for Ge and −1.59 for Te. A line's dipole needn't follow from the mean Born charges, since their principal values run from −1.88 to −1.02 for Te."]}, "run_times": {"this_property": ["r²SCAN+rVV10 finite-difference Γ-point phonons with their ground state (7 atoms, 5×5×5 k-mesh): 71 s on 4 vCPUs (AMD EPYC 9R45).", "r²SCAN DFPT permittivity and Born charges with their ground state (7 atoms, 5×5×5 k-mesh, 7×7×7 k-mesh for the density and further k-points of its own for the field's response): 37 s on 16 vCPUs (AMD EPYC).", "Together these used 15 vCPU-minutes."]}}